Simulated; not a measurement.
{"formula": "Pt3Pb", "space_group": "Pm-3m", "property": "Seebeck coefficient against doping and temperature", "of": {"carriers": "electrons"}, "method": {"name": "Boltzmann equation at a constant relaxation time, on HSE06's bands with spin–orbit coupling, as our own script fitted them to its levels and r²SCAN's", "program": "The DFT code and BoltzTraP2 26.3.1", "known_error": "In our tests on five undoped semimetals at 300 K, it had the wrong sign in two, and missed the measured coefficients by 8 to 79 μV/K, while it gave another, Fe₂VAl, a false gap of about 1 eV. In later tests with the DFT code on ScAs and WSi₂, whose bands overlap by over 1 eV, it had the right signs, and missed their small coefficients by up to 7 μV/K. Our only test on a doped crystal whose bands overlap by over 0.1 eV in r²SCAN was Cu₃SbSe₄, which is really a semiconductor, and there it missed measured coefficients by up to 370 μV/K."}, "notes": ["BoltzTraP2 interpolated the bands from 379 k-points that symmetry leaves distinct, and misses further points near the edges by about 1 meV.", "Each mass is that of one parabolic band with as many electrons and the same conductivity or Seebeck coefficient. Those are of the electrons alone, and count the undoped crystal's own among them.", "While one sign of carrier conducts, the coefficient depends on how the relaxation time changes with energy, and not on its length. The second set of values has scattering in proportion to the density of states, which in doped crystals missed measurements by more, nearly always falling short, and sometimes had the wrong sign. Among undoped semimetals it had the measured sign in CoSi, NbP, NbAs, TaAs and ScAs, but on r²SCAN's bands not in Fe₂VAl.", "Doping only moves the Fermi level in the static crystal's bands, which is crude at 10²¹ per cm³. Phonon drag and polarons are left out, and whether the crystal can be so doped or so heated isn't calculated."], "caution": "Some of these results are doubtful; see the notes after them.", "structure": {"cell": {"a": 4.093}, "sites": [["Pt", "3c", 0, 0.5, 0.5], ["Pb", "1a", 0, 0, 0]], "relaxed_in": "r²SCAN", "starting_structure": "a measured one from the Crystallography Open Database"}, "values": {"net_doping_per_cm3": [1e+18, 1e+19, 1e+20, 1e+21], "seebeck_coefficient_microvolt_per_K": {"300 K": [29, 28, 22, -33], "600 K": [26, 26, 18, -49], "900 K": [15, 15, 8, -54]}, "seebeck_coefficient_with_scattering_by_density_of_states_microvolt_per_K": {"300 K": [-68, -68, -71, -34], "600 K": [-85, -85, -86, -57], "900 K": [-83, -83, -83, -65]}, "conductivity_over_relaxation_time_1e18_per_ohm_m_s": {"300 K": [33, 33, 32, 46], "600 K": [41, 41, 41, 52], "900 K": [52, 52, 52, 62]}, "undoped_seebeck_coefficient_microvolt_per_K": {"300 K": 29, "600 K": 26, "900 K": 15}, "undoped_seebeck_coefficient_with_scattering_by_density_of_states_microvolt_per_K": {"300 K": -68, "600 K": -85, "900 K": -83}, "undoped_conductivity_over_relaxation_time_1e18_per_ohm_m_s": {"300 K": 33, "600 K": 41, "900 K": 52}, "undoped_carriers_of_each_sign_per_cm3": {"300 K": 4e+20, "600 K": 5.3e+20, "900 K": 6.8e+20}, "fermi_level_above_the_conduction_band_bottom_eV": {"300 K": [0.09, 0.09, 0.1, 0.24], "600 K": [0.12, 0.12, 0.13, 0.25], "900 K": [0.15, 0.15, 0.16, 0.26]}, "conductivity_mass_in_electron_masses": {"300 K": [0.78, 0.78, 0.77, 0.62], "600 K": [0.69, 0.69, 0.68, 0.61], "900 K": [0.64, 0.64, 0.64, 0.6]}, "seebeck_mass_in_electron_masses": {"300 K": [1.8, 1.8, 1.8, 1.2], "600 K": [1.5, 1.5, 1.5, 1.3], "900 K": [1.4, 1.4, 1.4, 1.3]}, "highest_power_factor_over_relaxation_time_1e10_W_per_m_K2_s": {"300 K": 5.1, "600 K": 13, "900 K": 18}, "doping_at_that_power_factor_per_cm3": {"300 K": 1e+21, "600 K": 1e+21, "900 K": 1e+21}, "seebeck_coefficient_at_that_power_factor_microvolt_per_K": {"300 K": -33, "600 K": -49, "900 K": -54}, "overlap_of_these_bands_eV": 0.19}, "ground_state": {"method": "r²SCAN", "program": "dft", "energy_above_hull_meV_per_atom": 37, "magnetic_order": "none"}, "notes_on_the_results": {"notes": ["The bands are r²SCAN's, corrected by a fit to HSE06's own levels at 41 k-points. Near the edges the fit misses a point that is left out of it by about 7 meV, on average.", "The bands have an overlap of 0.19 eV, against an overlap of 0.22 eV in r²SCAN with spin–orbit coupling. A narrow gap or an overlap can change much with the method, and these results with it.", "Within 0.3 eV of their bottom, the conduction bands have minima at R (one valley, shared by 2 bands). Valleys with a barrier of under 15 meV between them count as one.", "If the real crystal has a gap, even HSE06 may leave it too narrow or closed, since the structure was relaxed without one, which can move the bonds that set it.", "The undoped crystal's own electrons and holes change the coefficient by 10 μV/K or more up to 10²⁰ per cm³ at 300 K, up to 10²¹ at 600 K and up to 10²¹ at 900 K, and the second set's often at heavier doping and lower temperature too. Those values, of which some even have their sign reversed, hang on the overlap, and on giving electrons and holes the same relaxation time.", "The undoped values hang on the overlap, and the coefficient above all on the assumption that electrons and holes have the same relaxation time. At 300, 600 and 900 K the two sets disagree even in its sign, so the bands alone don't settle it.", "The highest power factor is sought among the dopings of 10¹⁷ to 10²¹ per cm³ that give the coefficient the carriers' own sign, and leave the Fermi level within 0.5 eV of the overlap. At 300, 600 and 900 K it is still rising at one of those limits. At 300, 600 and 900 K its coefficient is under 100 μV/K in size, so the carriers' own conduction of heat would leave a poor thermoelectric.", "The remaining notes are on the crystal's structure and ground state.", "Spin–orbit coupling takes the ground state's density of states at the Fermi level from 0.29 to 0.36 per eV per atom."]}, "run_times": {"this_property": ["r²SCAN+SOC single point with band energies, 3 runs (4 atoms, 686 k-points): from 12 s (bands at 10 k-points) to 16 s (bands at 35 k-points) on 4 vCPUs (Intel Xeon), summing to 43 s.", "r²SCAN+SOC single point with band energies, 3 runs (4 atoms, 686 k-points): from 5 s (bands at 123 k-points) to 16 s (bands at 162 k-points) on 16 vCPUs, summing to 30 s.", "Gaussian-process model of a hybrid's correction to the bands, 3 runs: 1 to 2 s each on 4 vCPUs (AMD EPYC), summing to 5 s.", "HSE06+SOC single point with band energies, 2 runs (4 atoms, 5×5×5 k-mesh, light settings): 33 s (bands at 13 k-points) and 44 s (bands at 18 k-points) on 16 vCPUs (Intel Xeon).", "BoltzTraP2, band interpolation and Boltzmann transport (4 atoms, 8 bands, 379 irreducible k-points): 7 s on 4 vCPUs (AMD EPYC).", "BoltzTraP2, band interpolation and search for valleys (4 atoms, 8 bands, 379 irreducible k-points): 5 s on 4 vCPUs (AMD EPYC).", "Together these used 33 vCPU-minutes."]}}